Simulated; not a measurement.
{"subject": "2H-WS₂ with N on 1.56% of the S sites (5.7×10²⁰ cm⁻³)", "series": ["Dopants on 1.56% of the S sites of 2H-WS₂ (5.7×10²⁰ cm⁻³)", "N on S in 2H-WS₂"], "host": {"name": "2H-WS₂", "space_group": "P6_3/mmc", "conventional_vectors_ang": {"a": [3.17, 0.0, 0.0], "b": [-1.585, 2.746, 0.0], "c": [0.0, 0.0, 12.494]}, "about": "Its lattice was relaxed beforehand in our DFT code, with r²SCAN+rVV10. It's the bulk layered crystal, and not a monolayer. Where the cell has several layers, only one holds a dopant.", "conduction_edge_at": "0.53 of the way from Γ to K", "valence_edge_at": "Γ"}, "cell": {"about": "One neutral dopant in a periodic cell with the undoped lattice, so the dopants form an ordered array, all of them substitutional, with no pairs, clusters or compensating defects. It doesn't show whether so much can be dissolved, or how much of it would be active in a real sample. In particular, one neutral dopant can't form a negative DX centre by taking another's electron.", "formula": "W32S63N", "nearest_dopants_apart_ang": 12.5, "vectors_ang": [[0.0, 0.0, 12.494], [6.341, 10.983, 0.0], [-6.341, 10.983, 0.0]]}, "structure": {"method": "r²SCAN+rVV10 in VASP 6.6.1 (our patched build), on a k-mesh of 3×3×3, through Γ, with our own optimiser. PBEsol first relaxed 6 starts with no symmetry in a cell of 72 atoms: the dopant on its site, with its neighbours moved out or in, with a bond broken in either of two ways, and shaken. r²SCAN+rVV10 then relaxed the lowest few there, each with the symmetry that it nearly had, and the best once more with no symmetry and a bond stretched. The lowest, and up to three others that might be lower at this concentration, were then relaxed in this cell. A form with less symmetry is taken only if it's lower by about 0.03 eV. In r²SCAN+rVV10, a dopant whose valence differs from the replaced atom's began with a moment, and unless one is given lost it, or was lower without it. A hybrid's own relaxation, which wasn't run, might trap a carrier that this leaves free.", "site": "S site, beside 3 W", "point_group": "3m", "keeps_the_site's_symmetry": true, "dopant's_move_ang": 0.56, "bonds_ang": ["W 2.020", "W 2.020", "W 2.020"], "the_replaced_atom's_bonds_ang": ["W 2.409", "W 2.409", "W 2.409"], "atoms_near_the_dopant_ang": ["N 0.000 0.000 0.000", "W 0.000 1.736 1.034", "W 1.503 -0.868 1.034", "W -1.503 -0.868 1.034", "S 0.000 0.000 2.732", "S -1.556 2.701 -0.555", "S 1.561 -2.697 -0.555", "S 1.556 2.701 -0.555", "S 3.117 -0.003 -0.555", "S -1.561 -2.697 -0.555", "S -3.117 -0.003 -0.555", "W 3.166 1.828 1.001", "W -3.166 1.828 1.001", "W 0.000 -3.656 1.001", "S -1.578 2.745 2.561", "S 1.588 -2.740 2.561", "S 1.578 2.745 2.561", "S 3.167 -0.006 2.561", "S -1.588 -2.740 2.561", "S -3.167 -0.006 2.561", "S 0.000 1.826 -3.669", "S 1.581 -0.913 -3.669", "S -1.581 -0.913 -3.669"]}, "lattice_strain": {"method": "r²SCAN+rVV10 in VASP 6.6.1 (our patched build): the doped cell's stress, less the undoped cell's and corrected for the plane waves' cutoff and the forces left on its atoms, over the host's stiffness. This is the strain that would free the cell, to first order, averaged over the dopant's orientations. It includes the free carriers' own effect. The bands below are at the undoped lattice, and the gap's further change is the undoped host's under this strain, in r²SCAN+rVV10.", "known_error": "Against measured lattices, for 17 dopants in Si, Ge, diamond, GaAs, GaSb and two oxides, the median error in the strain over the dopants' density was 0.25 Å³, or 9%, with every sign right, which passed our check. In those oxides, Nb's in SrTiO₃ was 1% too large, and Sn's in In₂O₃ 37% too small. It has no layered host.", "mean_linear_strain_percent": -0.179, "by_axis_percent": {"across c": -0.065, "along c": -0.409}, "linear_strain_over_the_dopants'_density_ang3": -3.12, "gap's_further_change_eV": -0.021}, "bands": {"method": "Each method is a self-consistent run in VASP 6.6.1 (our patched build) on the structure above, with a Gaussian smearing of 0.08 eV and no spin–orbit coupling. Our own script unfolds its orbitals by projecting them on the host's Bloch states. A doped cell's band edge is where most of the weight of the host's edge state has gone, so the dopant's own states may lie in the gap beyond it. Where the dopant splits degenerate states, an edge or valley is the mean of those that fold onto one k-point of the cell. Changes are from the same cell with no dopant, and an edge's own shift is against the mean potential at the cores of the host's atoms beyond the dopant's neighbours. A share on an atom is that of the weight within all the atoms' spheres. Carriers count as free where over half of their orbital (or 35%, if that gives a whole number of them) lies on the host's few states nearest the edge, or nearly all on its nearest dozen, and the edge itself holds some. Two filled orbitals that share one such state evenly count as one. The plane waves reach 430 eV, with the PAW files N_GW, S_GW and W_sv. The undoped host's Fermi surface for that many carriers comes from fine k-meshes of its primitive cell, in the same method, at 0 K, and gives the rigid bands' values. The unfolded band's shift and slope at one pair of k-points then give the values with the dopant, and those with the same carriers in a uniform background in its place. Those points lie away from the array's Bragg planes, on HSE06's surface for the nearest of 0.5, 1, 2 or 3 carriers in the cell. An ordered array also slows an orbital just by mixing in the host's states that it folds nearby, as a random alloy wouldn't. So the slope is divided by that which the same mixture of up to 14 of the nearest would have in the rigid bands. The Fermi level and the edges keep the array's repulsion between those states, except among nearly level ones, whose mean is taken. The optical mass is ne²/ε₀ωp², with ωp unscreened, so a measured plasma edge lies lower by about √ε∞. It has no enhancement by phonons. None of these functionals has the carriers' dynamical screening, which narrows a real doped crystal's gap, and only the hybrid has part of their exchange.", "known_error": "The masses missed our check against measured plasma energies: for 10 pairs of host and dopant, HSE06's median error was 32%, and the meta-GGAs' 19 to 34%. In HSE06, Mo in In₂O₃ got no mass, and counts as a miss. P in Ge was within 1%, Sn in In₂O₃ about 10% too light, C in GaAs 45% too heavy, and Nb in SrTiO₃ 65% too light. Two labs' masses for Al in ZnO themselves differ by a factor of 1.8. The rise of the absorption edge, or of the Fermi level over the valence edge, missed our check: for 10 donors in oxides and GaN, HSE06's was always above the measured one, by a median of 0.24 eV, or 82%, and the meta-GGAs' by 0.23 to 0.29 eV. It had the right order in 39 of the 41 pairs of one lab's samples that differ by over 0.05 eV. The gap's narrowing by carriers missed our check: for Si in β-Ga₂O₃ and Zn in GaAs, HSE06 gave only about 12% of that inferred from measurements, and the meta-GGAs about 5%. In our tests on F in ZnO and Al in Si, a cutoff of 620 eV with finer grids moved the meta-GGAs' change of gap, Fermi level and mass by at most 1%. For Al in 54 atoms of Si, a finer k-mesh moved HSE06's by 3%, 1% and under 1%. The array's shape matters. For 147 dopants in two shapes of cell, scaled to one concentration, r²SCAN's change of gap differed by a median of 0.012 eV (28% of it), and for one in ten by over 0.04 eV, or more than its own size. Between two shapes of cell, for 120 donors and acceptors in r²SCAN, the dopant's effect on the Fermi level differed by a median of 0.006 eV (2% of its depth), and for one in ten by over 0.04 eV (9%). Its effect on the mass differed by under 4% of the mass for nine in ten. ", "r²SCAN, a meta-GGA": {"k_mesh": "4×4×4, shifted off Γ", "spin": "It was run without spin.", "outcome": "Each dopant gives 1 free hole to the host's valence band, or 5.7×10²⁰ cm⁻³.", "undoped_gap_eV": 1.149, "gap_change_eV": -0.088, "conduction_edge": {"shift_eV": 0.049, "weight_kept_percent": 96, "on_the_dopant_percent": 0.2, "split_between": [{"shift_eV": 0.033, "weight_percent": 74}, {"shift_eV": 0.102, "weight_percent": 20}]}, "valence_edge": {"shift_eV": 0.137, "weight_kept_percent": 86, "on_the_dopant_percent": 4.1, "split_between": [{"shift_eV": -0.695, "weight_percent": 12}, {"shift_eV": 0.137, "weight_percent": 86}]}, "next_valleys": [{"band": "conduction", "at": "0.25 of the way from K to H", "from_the_edge_when_undoped_eV": 0.169, "change_eV": -0.069}], "free_holes": {"with_the_dopant": {"fermi_level_below_the_valence_edge_eV": 0.261, "fermi_level_below_the_conduction_edge_eV": 1.322, "optical_mass_in_electron_masses": 0.893, "unscreened_plasma_energy_eV": 0.942}, "undoped_in_a_uniform_background": {"gap_change_eV": 0.007, "fermi_level_below_the_valence_edge_eV": 0.356, "optical_mass_in_electron_masses": 0.743, "unscreened_plasma_energy_eV": 1.03}, "undoped_with_rigid_bands": {"fermi_level_below_the_valence_edge_eV": 0.357, "optical_mass_in_electron_masses": 0.741, "optical_mass_by_axis": {"across c": 0.703, "along c": 0.83}, "unscreened_plasma_energy_eV": 1.03, "states_at_the_fermi_level_per_eV_cm3": 2.6e+21}, "rigid_bands'_change_with_spin_orbit_coupling": {"fermi_level's_depth_eV": -0.001, "optical_mass_percent": 1}}, "band_at_the_fermi_surface": {"slope_over_the_undoped_band's": 0.83, "with_only_the_seven_nearest_put_down_to_the_array": 0.71, "with_the_array's_own_slowing": 0.52, "weight_kept_percent": 52, "on_the_dopant_percent": 10.0, "mostly_in_its_shell": "p", "on_the_replaced_atom_when_undoped_percent": 0.5}, "notes": ["The mass with the dopant is rough, and may change much with the cell, since the band keeps only 52% of its weight at the sampled k-points."]}, "TASK, a meta-GGA made for band gaps": {"k_mesh": "4×4×4, shifted off Γ", "spin": "It was run without spin.", "outcome": "Each dopant gives 1 free hole to the host's valence band, or 5.7×10²⁰ cm⁻³.", "undoped_gap_eV": 1.373, "gap_change_eV": -0.101, "conduction_edge": {"shift_eV": 0.047, "weight_kept_percent": 95, "on_the_dopant_percent": 0.2, "split_between": [{"shift_eV": 0.024, "weight_percent": 61}, {"shift_eV": 0.089, "weight_percent": 33}]}, "valence_edge": {"shift_eV": 0.148, "weight_kept_percent": 86, "on_the_dopant_percent": 4.1, "split_between": [{"shift_eV": -0.7, "weight_percent": 12}, {"shift_eV": 0.148, "weight_percent": 86}]}, "next_valleys": [{"band": "conduction", "at": "0.25 of the way from K to H", "from_the_edge_when_undoped_eV": 0.023, "change_eV": -0.065}], "free_holes": {"with_the_dopant": {"fermi_level_below_the_valence_edge_eV": 0.273, "fermi_level_below_the_conduction_edge_eV": 1.546, "optical_mass_in_electron_masses": 0.837, "unscreened_plasma_energy_eV": 0.973}, "undoped_in_a_uniform_background": {"gap_change_eV": 0.004, "fermi_level_below_the_valence_edge_eV": 0.371, "optical_mass_in_electron_masses": 0.717, "unscreened_plasma_energy_eV": 1.05}, "undoped_with_rigid_bands": {"fermi_level_below_the_valence_edge_eV": 0.371, "optical_mass_in_electron_masses": 0.717, "optical_mass_by_axis": {"across c": 0.675}, "unscreened_plasma_energy_eV": 1.05, "states_at_the_fermi_level_per_eV_cm3": 2.5e+21}}, "band_at_the_fermi_surface": {"slope_over_the_undoped_band's": 0.86, "with_only_the_seven_nearest_put_down_to_the_array": 0.74, "with_the_array's_own_slowing": 0.53, "weight_kept_percent": 52, "on_the_dopant_percent": 9.9, "mostly_in_its_shell": "p", "on_the_replaced_atom_when_undoped_percent": 0.5}, "notes": ["The mass with the dopant is rough, and may change much with the cell, since the band keeps only 52% of its weight at the sampled k-points."]}, "LAK, a meta-GGA made for gaps and bonding": {"k_mesh": "4×4×4, shifted off Γ", "spin": "It was run without spin.", "outcome": "Each dopant gives 1 free hole to the host's valence band, or 5.7×10²⁰ cm⁻³.", "undoped_gap_eV": 1.193, "gap_change_eV": -0.092, "conduction_edge": {"shift_eV": 0.048, "weight_kept_percent": 96, "on_the_dopant_percent": 0.2, "split_between": [{"shift_eV": 0.032, "weight_percent": 73}, {"shift_eV": 0.097, "weight_percent": 22}]}, "valence_edge": {"shift_eV": 0.14, "weight_kept_percent": 87, "on_the_dopant_percent": 3.8, "split_between": [{"shift_eV": -0.724, "weight_percent": 11}, {"shift_eV": 0.14, "weight_percent": 86}]}, "next_valleys": [{"band": "conduction", "at": "0.25 of the way from K to H", "from_the_edge_when_undoped_eV": 0.164, "change_eV": -0.064}], "free_holes": {"with_the_dopant": {"fermi_level_below_the_valence_edge_eV": 0.276, "fermi_level_below_the_conduction_edge_eV": 1.377, "optical_mass_in_electron_masses": 0.849, "unscreened_plasma_energy_eV": 0.966}, "undoped_in_a_uniform_background": {"gap_change_eV": 0.003, "fermi_level_below_the_valence_edge_eV": 0.368, "optical_mass_in_electron_masses": 0.721, "unscreened_plasma_energy_eV": 1.05}, "undoped_with_rigid_bands": {"fermi_level_below_the_valence_edge_eV": 0.368, "optical_mass_in_electron_masses": 0.72, "optical_mass_by_axis": {"across c": 0.689, "along c": 0.792}, "unscreened_plasma_energy_eV": 1.05, "states_at_the_fermi_level_per_eV_cm3": 2.6e+21}}, "band_at_the_fermi_surface": {"slope_over_the_undoped_band's": 0.85, "with_only_the_seven_nearest_put_down_to_the_array": 0.74, "with_the_array's_own_slowing": 0.54, "weight_kept_percent": 54, "on_the_dopant_percent": 9.5, "mostly_in_its_shell": "p", "on_the_replaced_atom_when_undoped_percent": 0.5}, "notes": ["The mass with the dopant is rough, and may change much with the cell, since the band keeps only 54% of its weight at the sampled k-points."]}, "no_result": {"HSE06": "It wasn't run in this cell."}}, "run_times": ["PBEsol relaxation of a doped cell in VASP, 6 runs (72 atoms): 613 to 1,870 s each on 8 vCPUs (AMD EPYC).", "r²SCAN+rVV10 relaxation of a doped cell in VASP, 3 runs (72 to 96 atoms): 1,652 to 5,136 s each on 32 vCPUs (Intel Xeon).", "r²SCAN bands of the doped cell in VASP (96 atoms): 1,526 s on 32 vCPUs (AMD EPYC).", "r²SCAN+rVV10 stress of the doped cell in VASP (96 atoms): 3,596 s on 32 vCPUs (AMD EPYC).", "r²SCAN+rVV10 stress of the undoped cell in VASP (96 atoms): 3,015 s on 32 vCPUs (AMD EPYC).", "r²SCAN bands of the undoped cell in VASP (96 atoms): 1,722 s on 32 vCPUs (AMD EPYC).", "r²SCAN bands of the undoped cell with carriers in a uniform background in VASP (96 atoms): 1,740 s on 32 vCPUs (AMD EPYC).", "TASK bands of the doped cell in VASP (96 atoms): 1,532 s on 32 vCPUs (AMD EPYC).", "TASK bands of the undoped cell in VASP (96 atoms): 1,196 s on 32 vCPUs (Intel Xeon).", "TASK bands of the undoped cell with carriers in a uniform background in VASP (96 atoms): 1,186 s on 32 vCPUs (Intel Xeon).", "LAK bands of the doped cell in VASP (96 atoms): 3,031 s on 32 vCPUs (AMD EPYC).", "LAK bands of the undoped cell in VASP (96 atoms): 1,781 s on 32 vCPUs (AMD EPYC).", "LAK bands of the undoped cell with carriers in a uniform background in VASP (96 atoms): 1,251 s on 32 vCPUs (AMD EPYC)."]}